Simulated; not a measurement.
{"subject": "Diffusion of one Pt adatom on monolayer WSe₂ under 1.5% of biaxial tension", "series": ["Adatoms on monolayer WSe₂ under 1.5% of biaxial tension, in which the adatom changes", "Pt adatoms on monolayer WSe₂, under strain, in which the biaxial strain changes"], "substrate": "The cell has W₁₆Se₃₂ and one adatom, in 13.40 × 13.40 Å at 60°, and is 18.8 Å high. The sheet is free-standing, with no atom held, and its unstrained r²SCAN+rVV10 lattice constant is 3.299 Å. The clean slab was relaxed in each semilocal method, also from one random shake, which found nothing lower by over 0.02 eV.", "method": {"r²SCAN+rVV10": "Plane-wave PAW in the DFT code, with a cutoff of 570 eV (the middle of a smooth one), 2 × 2 k-points centred on Γ, Gaussian smearing of 0.01 eV extrapolated to zero, and a dipole correction. Spin is collinear, with a free moment. Each site and saddle is converged to 0.03 eV/Å on DFT's own forces, and each saddle's DFT curvature along its path is negative or nearly zero, unless a doubt says otherwise. Forces had an SCF tolerance of 1e-6 eV an atom, which is looser than the default. Each energy had the default, and the program's search for lower electronic states.", "rev-vdW-DF2": "Converged in the same way at its own lattice constant (+0.2%), with a cutoff of 420 eV. Its points began at r²SCAN+rVV10's, and it had no search of its own for other sites or paths.", "PBEsol": "Converged in the same way at its own lattice constant (-0.9%), with a cutoff of 420 eV. Its points began at r²SCAN+rVV10's, and it had no search of its own for other sites or paths.", "HSE06+D3(BJ)": "Single points on r²SCAN+rVV10's structures, at 420 eV, with the search for lower electronic states. D3 has its published weights, under which its coefficients can jump along a path, so the barriers are HSE06's without it. Only each route's highest saddle was repeated.", "search": "The learned potential PET-MAD-S v1.6.0, corrected to this case's 17 r²SCAN+rVV10 points, proposed the structures. From 7 unlike places it found 3 sites and traced 3 paths between sites. Exchange with the surface's atoms isn't covered. Every energy here is DFT's, but which sites a saddle joins, and the stability of each point in other directions, rest on that corrected potential.", "left_out": "The energies have no zero-point or thermal part, and no spin–orbit coupling. The cell is neutral, and the surface has no defects but those named."}, "known_errors": ["Against 87 measured barriers on flat faces, mostly of metals, r²SCAN+rVV10's median error is 26% (0.08 eV), more often too high than too low, which misses our mark of 20%. Between cases that share an adatom or a substrate and differ by over 0.1 eV, it has the right order in 169 of 186 pairs, with a mean error of 47% of the mean difference. The measurements have errors too, and those of different laboratories sometimes differ severalfold. Only 9 of them aren't on metals (Ge(001), Si(001), TiO2(110), graphene), and there the median error is 31% (0.09 eV), or 26% in PBEsol.", "Against 26 measured adsorption energies of metal atoms, nearly all on metals, r²SCAN+rVV10's median error is 26% (0.53 eV; always guessing the measured median gives 15%), and it binds too strongly in 21. That misses our mark of 10%.", "A harder search from other starts, begun on another potential, was made for 10 random cases of this sort. It changed 1 of 8 barriers by over 0.03 eV (+0.03 eV), and 1 more had a value in only one of the searches. Rearranged structures are only met by chance, and it met one over 0.1 eV below the usual search's lowest in none of those cases. In one its lowest site was 0.4 eV (15%) higher.", "In 5 random cases on sheets, a wider cell changed barriers by a mean of 0.01 eV (2% of their mean size) and at most 0.02 eV, and adsorption energies by a mean of 0.03 eV (1% of their mean size) and at most 0.08 eV. In 1 case the larger cell gave no barrier."], "meanings": "An adsorption energy is from the clean slab and the free atom, and is negative where the atom binds. A barrier for hopping is the highest saddle on the lowest route that was found from the adatom's lowest site to a copy of it, less that site's energy. A structure counts as rearranged, and not as a site, if an atom of the slab has left its place, or if the adatom lies over 2 Å below where it would touch the slab from above (by covalent radii).", "energies_eV": {"barrier for hopping, in the easiest direction": {"r²SCAN+rVV10": 0.698, "rev-vdW-DF2": 0.601, "PBEsol": 0.727, "HSE06": 0.646}, "adsorption energy": {"r²SCAN+rVV10": -2.814, "rev-vdW-DF2": -2.811, "PBEsol": -3.314, "HSE06+D3(BJ)": -2.817}}, "agreement_between_methods": ["The barrier for hopping spans 0.126 eV among these 4 methods, or 19% of their mean size.", "The adsorption energy spans 0.503 eV among these 4 methods, or 17% of their mean size.", "They agree on the sign of each energy that more than one of them gives."], "beyond_DFT": "A repeat in the RPA gave no value, as a run crashed, or ran out of time or memory.", "rates_per_second": {"about": "At 25, 100, 250 and 400 °C, for crossing one copy of that saddle from the site that its barrier counts from, by transition-state theory with no tunnelling or recrossing. Every method takes r²SCAN+rVV10's prefactors, which treat the adatom alone, on a held slab, as a quantum harmonic oscillator. The prefactors haven't been checked against measurements, and an error of 0.1 eV in a barrier changes a rate 49-fold at 25 °C and 5.6-fold at 400 °C.", "hopping, in the easiest direction": {"prefactor": "5.4e12, 5.3e12, 5.3e12, 5.3e12 (from vibrations of 2.9, 2.9 and 3.8 THz at the site, and 1.8 and 3.2 THz across the saddle)", "r²SCAN+rVV10": "8.5e0, 2.0e3, 1.0e6, 3.1e7", "rev-vdW-DF2": "3.7e2, 4.1e4, 8.6e6, 1.7e8", "PBEsol": "2.8e0, 8.1e2, 5.3e5, 1.9e7", "HSE06": "6.5e1, 1.0e4, 3.2e6, 7.7e7", "fastest_over_slowest": "1.3e2, 50, 16, 8.8"}}, "routes_in_r²SCAN+rVV10": {"barrier for hopping, in the easiest direction": "Routes of this height span the whole plane. On the corrected potential one of them has 2 moves, of 2.0 and 2.0 Å, and advances by (3.3, 0.0) Å."}, "sites_and_saddles_in_r²SCAN+rVV10": {"lowest site": {"place": "the site above W", "nearest_neighbours_A": "3 Se at 2.40, 1 W at 2.73", "height_over_the_clean_slab's_outermost_atom_A": 1.19, "most_displaced_atom_of_the_slab": "Se, by 0.21 Å", "adatom's_Bader_charge_e": -0.17, "adatom's_Hirshfeld_moment_muB": 0.0, "highest_filled_and_lowest_empty_level_at_the_sampled_k_points_from_the_vacuum_eV": {"r²SCAN+rVV10": [-5.29, -3.67], "HSE06+D3(BJ)": [-5.48, -3.37]}, "atoms_around_the_adatom_A": "Pt 0.00 0.00 0.00; Se -1.84 1.06 -1.11; Se 0.00 -2.13 -1.11; Se 1.84 1.06 -1.11; W 0.00 0.00 -2.73; Se -3.36 -1.94 -1.18; Se 0.00 3.88 -1.18; Se 3.36 -1.94 -1.18"}, "saddle of the hop": {"energy_over_the_lowest_site_eV": 0.698, "place": "0.3 Å from a hexagon's centre", "nearest_neighbours_A": "2 Se at 2.42, 1 Se at 2.70", "height_over_the_clean_slab's_outermost_atom_A": 1.61, "most_displaced_atom_of_the_slab": "W, by 0.03 Å", "adatom's_Bader_charge_e": -0.1, "adatom's_Hirshfeld_moment_muB": 0.0, "highest_filled_and_lowest_empty_level_at_the_sampled_k_points_from_the_vacuum_eV": {"r²SCAN+rVV10": [-5.15, -4.1], "HSE06+D3(BJ)": [-5.4, -3.78]}, "adatom's_rough_share_of_the_motion_along_the_path": 0.94, "atoms_around_the_adatom_A": "Pt 0.00 0.00 0.00; Se 1.43 -1.11 -1.60; Se -0.25 1.79 -1.60; Se -1.89 -1.09 -1.58; W 1.45 0.84 -3.26; W -1.92 0.83 -3.25; W -0.24 -2.08 -3.25; Se 3.11 1.80 -1.60"}, "other site 1": {"energy_over_the_lowest_site_eV": 0.687, "place": "a hexagon's centre", "nearest_neighbours_A": "3 Se at 2.47", "height_over_the_clean_slab's_outermost_atom_A": 1.57, "most_displaced_atom_of_the_slab": "W, by 0.03 Å", "adatom's_Bader_charge_e": -0.08, "adatom's_Hirshfeld_moment_muB": 0.0, "highest_filled_and_lowest_empty_level_at_the_sampled_k_points_from_the_vacuum_eV": {"r²SCAN+rVV10": [-5.2, -4.12]}, "atoms_around_the_adatom_A": "Pt 0.00 0.00 0.00; Se 0.00 1.93 -1.54; Se 1.67 -0.97 -1.54; Se -1.68 -0.97 -1.54; W 1.68 0.97 -3.21; W -1.68 0.97 -3.21; W 0.00 -1.94 -3.21; Se 3.35 1.93 -1.56; Se -3.35 1.93 -1.56; Se 0.00 -3.87 -1.56"}}, "clean_surface": {"band_edges_on_a_Γ_centred_3x3_mesh_from_the_vacuum_eV": {"r²SCAN+rVV10": [-5.41, -3.9], "HSE06+D3(BJ)": [-5.54, -3.71]}, "the_same_at_the_k_points_of_the_adatom's_runs,_which_can_miss_the_edges": {"r²SCAN+rVV10": [-5.55, -3.66], "HSE06+D3(BJ)": [-5.73, -3.45]}}, "free_atom": {"moment_muB": {"r²SCAN+rVV10": 2.0, "rev-vdW-DF2": 2.0, "PBEsol": 2.0, "HSE06+D3(BJ)": 2.0}, "has_fractional_occupations_in": ["rev-vdW-DF2", "PBEsol"]}, "run_times": ["r²SCAN+rVV10 scan of a sheet's lattice constant in the DFT code (3 atoms): 15 s on 8 vCPUs (AMD EPYC).", "r²SCAN+rVV10 relaxation of a clean slab (48 atoms): 191 s on 16 vCPUs (AMD EPYC).", "search for sites and paths on the learned potential PET-MAD-S v1.6.0 (49 atoms): 113 s on 8 vCPUs (AMD EPYC).", "r²SCAN+rVV10 single points that steer the search in the DFT code, 4 runs (49 atoms): 15 to 22 s each on one H100.", "search for sites and paths on the learned potential PET-MAD-S v1.6.0, corrected to the DFT points so far, 2 runs (49 atoms): 145 to 235 s each on 8 vCPUs (AMD EPYC).", "r²SCAN+rVV10 points that settle a minimum, and its search for lower states, in the DFT code, 2 runs (49 atoms): 40 to 89 s each on one H100.", "r²SCAN+rVV10 points that settle a saddle, and its search for lower states, in the DFT code (49 atoms): 48 s on one H100.", "r²SCAN+rVV10 single point of a clean slab, with the search for lower states, in the DFT code (48 atoms): 29 s on one H100.", "r²SCAN+rVV10 states of a free atom in the DFT code (1 atoms): 323 s on 8 vCPUs (AMD EPYC).", "r²SCAN+rVV10 single point of a clean slab, for its band edges, in the DFT code (48 atoms): 9 s on one H200.", "r²SCAN+rVV10 single points for the adatom's vibrations in the DFT code, 2 runs (49 atoms): 20 to 22 s each on one H100.", "rev-vdW-DF2 scan of a sheet's lattice constant in the DFT code (3 atoms): 22 s on 8 vCPUs (AMD EPYC).", "rev-vdW-DF2 relaxation of a clean slab, 2 runs (48 atoms): 12 to 68 s each on 16 vCPUs (AMD EPYC).", "rev-vdW-DF2 single point of a clean slab, with the search for lower states, in the DFT code (48 atoms): 46 s on 16 vCPUs (AMD EPYC).", "rev-vdW-DF2 states of a free atom in the DFT code (1 atoms): 41 s on 8 vCPUs (AMD EPYC).", "rev-vdW-DF2 points that settle a minimum, and its search for lower states, in the DFT code (49 atoms): 27 s on one H100.", "rev-vdW-DF2 points that settle a saddle, and its search for lower states, in the DFT code (49 atoms): 38 s on one H100.", "PBEsol scan of a sheet's lattice constant in the DFT code (3 atoms): 18 s on 8 vCPUs (AMD EPYC).", "PBEsol relaxation of a clean slab, 2 runs (48 atoms): 9 to 96 s each on 16 vCPUs (AMD EPYC).", "PBEsol single point of a clean slab, with the search for lower states, in the DFT code (48 atoms): 49 s on 16 vCPUs (AMD EPYC).", "PBEsol states of a free atom in the DFT code (1 atoms): 16 s on 8 vCPUs (AMD EPYC).", "PBEsol points that settle a minimum, and its search for lower states, in the DFT code (49 atoms): 22 s on one H100.", "PBEsol points that settle a saddle, and its search for lower states, in the DFT code (49 atoms): 31 s on one H100.", "HSE06+D3(BJ) single point of a clean slab, with the search for lower states, in the DFT code (48 atoms): 47 s on one H200.", "HSE06+D3(BJ) states of a free atom in the DFT code (1 atoms): 63 s on 8 vCPUs (AMD EPYC).", "HSE06+D3(BJ) single point of a clean slab, for its band edges, in the DFT code (48 atoms): 10 s on one H200.", "HSE06+D3(BJ) single points, with the search for lower states, in the DFT code (49 atoms): 58 s on one H100.", "RPA single points on PBEsol's orbitals in the DFT code, with no result as it passed its time limit: 7,204 s on one H100.", "RPA single points on PBEsol's orbitals in the DFT code, with no result as it ran out of memory: 79 s on 4 vCPUs (AMD EPYC)."]}